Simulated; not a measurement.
{"formula": "Zr4RhCu", "space_group": "Cmmm", "property": "Bader charges", "method": {"name": "r²SCAN, with Bader's analysis of the density", "program": "our DFT code", "known_error": "In our tests on over 100 crystals, our DFT code's and VASP's mean charges of an element differed by 0.01 e in the median, and by about 0.3 e at most, in perchlorates, where our DFT code's match a calculation with all the electrons."}, "notes": ["A Bader charge is not an oxidation state: in a salt it's usually smaller, and in an alloy it also counts how the atoms share the space.", "Our own script averages the atoms' charges, and gives any maximum of the density on a bond between two like atoms of a non-metal or metalloid to those atoms.", "Electrons between the atoms, as in an electride, count as an atom's unless the density has a maximum there."], "caution": "Some of these results are doubtful; see the notes after them.", "structure": {"cell": {"a": 4.627, "b": 10.783, "c": 4.641}, "sites": [["Zr", "4i", 0, 0.3466, 0], ["Zr", "4j", 0, 0.1538, 0.5], ["Rh", "2a", 0, 0, 0], ["Cu", "2c", 0.5, 0, 0.5]], "relaxed_in": "r²SCAN", "starting_structure": "a calculated one from the Open Quantum Materials Database"}, "values": {"mean_charges_e": {"Zr": null, "Rh": -1.91, "Cu": -1.07}, "mean_basin_volumes_Å3": {"Zr": 17.6, "Rh": 24.6, "Cu": 18.6}, "electrons_outside_the_atoms_per_formula_unit": null}, "ground_state": {"method": "r²SCAN", "program": "our DFT code", "energy_above_hull_meV_per_atom": 15, "magnetic_order": "none"}, "notes_on_the_results": {"notes": ["The density has maxima away from the nuclei, whose 0.44 electrons per formula unit belong to no atom.", "Some are so faint that a small change of the density could remove them. Zr has +0.85 e with them and about +0.74 without, so its charge is not settled.", "The remaining notes are on the crystal's structure and ground state.", "The crystal lies 15 meV per atom above another structure of this formula, one from our own calculations in space group P4/nbm."]}, "run_times": {"this_property": ["Our DFT code, r²SCAN single point with Bader charges (6 atoms, 864 k-points): 38 s on 4 vCPUs (AMD EPYC)."]}}